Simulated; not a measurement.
{"formula": "Li4SmDy3S8", "space_group": "R-3m", "property": "refractive index and optical absorption", "method": {"name": "r²SCAN by independent particles, moved to HSE06's gap, without excitons, local fields, phonons or spin–orbit coupling", "program": "our DFT code", "known_error": "We have no test with 4f electrons held in the core, and in our tests on 54 other crystals with direct gaps over 1.2 eV, it missed the refractive index measured below the gap by 3% on average."}, "notes": ["The 4f electrons of Sm and Dy are held in the core, so every transition from or to them is missing, and the real crystal can absorb light below these onsets.", "The onsets share the error of HSE06's gap. In our tests on six semiconductors with 4f electrons in the core, HSE06's gap was narrower than the measured one, mostly an edge of absorption, by 0.35 eV on average and by up to 0.6.", "The remaining notes are on the crystal's structure and ground state.", "Sm and Dy are calculated as trivalent, with their 4f electrons held in the core, so those moments and levels are left out. Their PAW files are pslibrary's, regenerated with an added f projector that was set by agreement with VASP.", "Sm's empty 4f level may really lie below the conduction band, and narrow the gap.", "The gap in r²SCAN is usually too narrow, unless a real 4f level lies inside it."], "structure": {"cell": {"a": 7.854, "c": 18.536}, "sites": [["Li", "3a", 0, 0, 0], ["Li", "9e", 0.5, 0, 0], ["Sm", "3b", 0, 0, 0.5], ["Dy", "9d", 0.5, 0, 0.5], ["S", "6c", 0, 0, 0.2496], ["S", "18h", 0.1641, 0.8359, 0.083]], "relaxed_in": "r²SCAN", "starting_structure": "a calculated one from the Alexandria database"}, "values": {"refractive_index_at_long_wavelengths": 2.34, "electronic_permittivity": 5.46, "refractive_index_at_589_nm": 2.46, "refractive_index_at_589_nm_by_polarisation": {"across c": 2.5, "along c": 2.38}, "birefringence_at_long_wavelengths": 0.099, "birefringence_at_589_nm": 0.121, "abbe_number": 14, "onset_of_direct_absorption_at_1_per_μm_eV": 3.74, "onset_above_band_gap_eV": 0.95, "onset_of_direct_absorption_at_10_per_μm_eV": 3.81, "direct_absorption_at_589_nm_per_μm": 0, "efficiency_of_an_ideal_solar_cell_0.5_μm_thick_by_direct_absorption_percent": 0.6}, "ground_state": {"method": "r²SCAN", "program": "our DFT code", "energy_above_hull_meV_per_atom": 2, "magnetic_order_without_4f_moments": "none"}, "notes_on_the_results": {"notes": ["Every transition is moved up by 0.51 eV, which makes the least direct gap 2.79 eV, as in HSE06. That is also its band gap. The calculated cell is nearly 4 copies of a smaller one, whose bands it folds together, so the least direct gap here may be an indirect gap of that smaller cell.", "The transition across r²SCAN's least direct gap, at Γ in this cell's folded zone, is forbidden or nearly so: its Kane energy 2|p|²/m is under 0.01 eV. The first transition at that point whose mean Kane energy is 1 eV or more lies 0.99 eV higher.", "Direct absorption that is under 1 per μm, but can still matter in a thick piece, begins at the least direct gap of 2.79 eV.", "The polarisations' onsets lie close together: their spread, from where one reaches 1 per μm to where all do, is 0.01 eV.", "Up to 10 eV, the mean ε₂, smoothed by 0.1 eV, has peaks of 9.1 at 4.5 eV and 10 at 7.0 eV.", "Sunlight (AM1.5G) offers 3.2 mA/cm² above the band gap of 2.79 eV, of which a film 500 nm thick on a mirror, with no reflection at its front, absorbs 0.3. With only the radiative loss of a perfect absorber with that gap, a film's efficiency would be 0.6%."]}, "run_times": {"this_property": ["Our DFT code, HSE06 single point with band energies (16 atoms, 3×3×3 k-mesh, bands at 3 k-points): 1.8 min on 16 vCPUs (Intel Xeon).", "Our DFT code, r²SCAN single point with independent-particle optics (16 atoms, 4×4×4 k-mesh, 136 bands, k·p interpolation between the k-points): 1.7 min on 4 vCPUs (Intel Xeon).", "Our DFT code, r²SCAN single point with independent-particle optics (16 atoms, 4×4×4 k-mesh, 1 k-point for the optics, 47 empty bands): 32 s on 4 vCPUs (Intel Xeon).", "Together these used 38 vCPU-minutes."]}}